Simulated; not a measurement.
{"formula": "Li6OF4", "space_group": "Cmcm", "property": "refractive index and optical absorption", "method": {"name": "r²SCAN by independent particles, moved to HSE06's gap, without excitons, local fields, phonons or spin–orbit coupling", "program": "dft", "known_error": "In our tests on 54 crystals with direct gaps over 1.2 eV, it missed the refractive index measured below the gap by 3% on average, while Abbe numbers were about a quarter too high, and absorption near the edge was often only half the measured."}, "notes": ["The onsets share the error of HSE06's gap. In our tests on 19 crystals other than halides to which it gave over 6 eV, HSE06 missed the measured gap, mostly an edge of absorption, by 0.65 eV on average, and was usually too narrow.", "The remaining notes are on the crystal's structure and ground state.", "The gap in r²SCAN is typically 20 to 30% too narrow, by our tests."], "structure": {"cell": {"a": 2.808, "b": 9.358, "c": 13.673}, "sites": [["Li", "4a", 0, 0, 0], ["Li", "4c", 0, 0.2082, 0.25], ["Li", "8f", 0, 0.2727, 0.5908], ["Li", "8f", 0, 0.4373, 0.1704], ["O", "4c", 0, 0.8383, 0.25], ["F", "8f", 0, 0.0952, 0.1328], ["F", "8f", 0, 0.363, 0.0431]], "relaxed_in": "r²SCAN", "starting_structure": "a calculated one from the Alexandria database"}, "values": {"refractive_index_at_long_wavelengths": 1.45, "electronic_permittivity": 2.1, "refractive_index_at_589_nm": 1.46, "refractive_index_at_589_nm_by_polarisation": {"along a": 1.44, "along b": 1.47, "along c": 1.47}, "birefringence_at_long_wavelengths": 0.029, "birefringence_at_589_nm": 0.031, "abbe_number": 81, "onset_of_direct_absorption_at_1_per_μm_eV": 7.46, "onset_above_band_gap_eV": 1.19, "onset_of_direct_absorption_at_10_per_μm_eV": 7.66, "direct_absorption_at_589_nm_per_μm": 0, "efficiency_of_an_ideal_solar_cell_0.5_μm_thick_by_direct_absorption_percent": 0.0}, "ground_state": {"method": "r²SCAN", "program": "dft", "energy_above_hull_meV_per_atom": 61, "magnetic_order": "none"}, "notes_on_the_results": {"notes": ["Every transition is moved up by 1.13 eV, which makes the least direct gap 6.29 eV, as in HSE06. That is also its band gap, to within 0.02 eV.", "The transition across r²SCAN's least direct gap, at Γ, is weak: its Kane energy 2|p|²/m is 0.03 eV, as a mean over polarisations (0.10 along a, 0.00 along b and 0.00 along c). That is summed over the 2 transitions within about 0.03 eV of the lowest. The first transition at that point whose mean Kane energy is 1 eV or more lies 1.18 eV higher.", "Direct absorption that is under 1 per μm, but can still matter in a thick piece, begins at the least direct gap of 6.29 eV.", "Some polarisation reaches 1 per μm at 7.45 eV, and at 8.00 eV all of them do, a spread of 0.55 eV. By axis, it is first reached at 8.00 eV along a, 7.45 eV along b and 7.88 eV along c.", "Up to 13 eV, the mean ε₂, smoothed by 0.1 eV, has peaks of 1.6 at 10.9 eV and 1.3 at 12.1 eV."]}, "run_times": {"this_property": ["HSE06 single point with band energies (22 atoms, 40 k-points, bands at 2 k-points): 18 s on 16 vCPUs (Intel Xeon).", "r²SCAN single point with independent-particle optics (22 atoms, 80 k-points, 20-point k-mesh for the optics, 101 bands, k·p interpolation between the k-points): 43 s on 4 vCPUs (Intel Xeon).", "r²SCAN single point with independent-particle optics (22 atoms, 80 k-points, 1 k-point for the optics, 34 empty bands): 23 s on 4 vCPUs (Intel Xeon).", "Together these used 9.2 vCPU-minutes."]}}